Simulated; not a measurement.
{"formula": "YIn2GaBr6", "space_group": "R3", "property": "spin–orbit splittings at the band edges", "method": {"name": "r²SCAN with spin–orbit coupling", "program": "dft", "known_error": "In our tests on 11 semiconductors with no atom heavier than tellurium, r²SCAN's split-off energies were typically 5% under the measured ones (in Carrier and Wei, arXiv:cond-mat/0403409), while its gaps are usually too narrow, and its spin splittings have had only one test against measurement (Sakano et al., arXiv:1205.3005)."}, "notes": ["The bands, and so the gap, were made self-consistent with spin–orbit coupling, with no atom moved.", "Coordinates of k are in the reciprocal axes of the conventional cell.", "The remaining notes are on the crystal's structure and ground state.", "The gap of a halide in r²SCAN+rVV10 is typically 25 to 35% too narrow, by our tests."], "caution": "The crystal's structure or ground state is in some doubt; see the notes after the results.", "values": {"r²SCAN_gap_without_the_coupling_eV": 3.1, "r²SCAN_gap_with_the_coupling_eV": 3.05, "valence_top_at": "zone-boundary point k = (0, 0, 1.5)", "conduction_bottom_at": "near k = (0.13, 0.12, 1.44)", "valence_spin_splitting_meV": 0, "valence_spin_splitting_coefficient_α_eV_Å": 0.06, "conduction_spin_splitting_meV": 38}, "structure": {"cell": {"a": 8.076, "c": 18.182}, "sites": [["Y", "3a", 0, 0, 0], ["In", "3a", 0, 0, 0.2306], ["In", "3a", 0, 0, 0.7131], ["Ga", "3a", 0, 0, 0.4888], ["Br", "9b", 0.0475, 0.6356, 0.7626], ["Br", "9b", 0.0795, 0.3443, 0.5878]], "relaxed_in": "r²SCAN+rVV10", "starting_structure": "a calculated one from the Alexandria database"}, "ground_state": {"method": "r²SCAN+rVV10", "program": "dft", "energy_above_hull_meV_per_atom": 79, "magnetic_order": "none"}, "notes_on_the_results": {"notes": ["Without the coupling, neither edge is a threefold level that lies clear of the other bands, so no split-off energy is given.", "Spins at the valence edge: the band's two branches lie within 1 meV of each other. Near the zone-boundary point k = (0, 0, 1.5) they part by 2αk, with a linear coefficient α of 0.06 eV Å across [0 0 1] and under 0.05 along it. The spins point towards the point or away from it, in a radial pattern, one way where k lies along [0 0 1] and the other way where it lies across that. Their component along any one axis makes up at most 43% of their squared length, with each direction of k weighted by its splitting squared. Rashba's pattern makes up 0% of the spins' squared length, with the same weights.", "Spins at the conduction edge: the band's two branches lie 38 meV apart. The edge lies 0.196 Å⁻¹ from the zone-boundary point k = (0, 0, 1.5), where time reversal makes them meet, and 38 meV lower than the band there. The mean of the two branches is lower at the edge too, and without the coupling the edge already lies 0.21 Å⁻¹ from that point. So it has been moved by something besides the splitting, and no linear coefficient describes it. Close to that point the band's branches part by 2αk, with α of 0.14 eV Å across [0 0 1] and next to nothing along it, which doesn't count as the edge's.", "The remaining notes are on the crystal's structure and ground state.", "The crystal's relaxation moved far from the starting structure."]}, "run_times": {"this_property": ["r²SCAN single point, 2 runs (10 atoms): 8 s (3×3×3 k-mesh) and 19 s (5×5×5 k-mesh) on 4 vCPUs (Intel Xeon).", "r²SCAN single point with band energies, 2 runs (10 atoms, 3×3×3 k-mesh): 5 s (bands at 4 k-points) and 29 s (bands at 48 k-points) on 4 vCPUs (Intel Xeon).", "r²SCAN+SOC single point with band energies (10 atoms, 3×3×3 k-mesh, with a search for the band edges over many further k-points): 36 s on 16 vCPUs (Intel Xeon).", "Together these used 14 vCPU-minutes."]}}